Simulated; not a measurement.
{"formula": "Sr2Pt4AgZn3", "space_group": "P-4m2", "property": "plasma frequency and Fermi velocity", "method": {"name": "r²SCAN", "program": "The DFT code and BoltzTraP2 26.3.1", "known_error": "In our tests on 28 metals, its plasma frequencies missed the measured ones by 13% in the median and were mostly too high, most of all in the magnets Fe and FeSn, at 1.7 and 2.6 times the measured."}, "notes": ["BoltzTraP2 interpolated the bands from 270 irreducible k-points. The sums over the Fermi surface are at 300 K, without spin–orbit coupling. The plasma frequency is Drude's, unscreened. All electrons are taken to have one mean free path λ, which isn't calculated. Correlations that make electrons heavier are left out."], "values": {"plasma_frequency_eV": 3.75, "rms_fermi_velocity_1e5_m_per_s": 7.53, "resistivity_times_mean_free_path_1e-16_ohm_m2": 27.4, "lowest_plasma_frequency_eV": 3.43, "highest_plasma_frequency_eV": 3.9, "resistivity_times_mean_free_path_along_best_axis_1e-16_ohm_m2": 25.9, "resistivity_times_mean_free_path_along_worst_axis_1e-16_ohm_m2": 30.9}, "structure": {"cell": {"a": 4.232, "c": 11.04}, "sites": [["Sr", "2g", 0, 0.5, 0.2443], ["Pt", "1a", 0, 0, 0], ["Pt", "1b", 0.5, 0.5, 0], ["Pt", "2g", 0, 0.5, 0.6495], ["Ag", "1c", 0.5, 0.5, 0.5], ["Zn", "1d", 0, 0, 0.5], ["Zn", "2g", 0, 0.5, 0.8742]], "relaxed_in": "r²SCAN", "starting_structure": "a calculated one from the Alexandria database"}, "ground_state": {"method": "r²SCAN", "program": "dft", "energy_above_hull_meV_per_atom": 74, "magnetic_order": "none"}, "notes_on_the_results": {"notes": ["The plasma frequency is 3.90 eV in the ab plane and 3.43 along c, with a root mean square of 3.75. On their own k-mesh, these sums have 0.19 states per eV and atom at the Fermi level.", "The resistivity times λ is 25.9 × 10⁻¹⁶ Ω m² in the ab plane and 30.9 along c, with a harmonic mean of 27.4."]}, "run_times": {"this_property": ["r²SCAN single point with band energies (10 atoms, 256 k-points, bands at 50 k-points): 43 s on 4 vCPUs (Intel Xeon).", "r²SCAN single point with band energies, 4 runs (10 atoms, 256 k-points): from 23 s (bands at 270 k-points) to 58 s (bands at 320 k-points) on 16 vCPUs, summing to 2.2 min.", "BoltzTraP2, band interpolation and Boltzmann transport, 3 runs (10 atoms, 6 bands): from 8 s (50 irreducible k-points) to 10 s (270 irreducible k-points) on 4 vCPUs (AMD EPYC), summing to 27 s.", "Together these used 41 vCPU-minutes."]}}